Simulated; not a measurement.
{"layers_of": "CH3CH(CH2)CH3", "formula": "C4H9", "series": "Only the coverage changes.", "abbreviations": {"CH3CH(CH2)CH3": "isobutyl, C4H9"}, "face": "θ-CuAl₂(101)", "about": "Part of a network of reactions for the thermal atomic layer deposition of CuAl2 on itself. The slab was cut from the crystal at rev-vdW-DF2's lattice (a = 6.044, c = 4.870 Å), and is 6.3 Å thick, with its lowest 42% of atoms held and Al and Cu outermost. In rev-vdW-DF2 its surface energy is 20% above that of the lowest face that was tried, (001), at chemical potentials midway between those of the film's equilibria with its two neighbouring solids. In rev-vdW-DF2's tests of this slab with Cl, CO and an adatom, a finer k-mesh than the energies' moved an energy of adsorption by up to 0.03 eV (2.5%), a wider cell (where the site was the same) by 0.01 eV (1.1%), and more held layers by 0.11 eV (10.4%), where the percentages are of those energies' mean size. By rev-vdW-DF2's static energies this ending would take up more Al even at the film's Al-poor limit, so a lone fragment here binds to a face that would probably be partly covered. The film is taken to be this form of the crystal, though it may grow in another, or be amorphous.", "method": "Plane-wave PAW DFT in our DFT code. rev-vdW-DF2 made the structures and vibrations, from starts that learned potentials proposed, and r²SCAN+rVV10, optB88-vdW and RPBE are single points on those structures. optB88-vdW is close kin to rev-vdW-DF2, so their agreement shows little. RPBE has no dispersion, so it binds large fragments too weakly, to the slab and to each other. A star marks what is adsorbed. Energies are electronic, with no zero-point energy unless they say so. PET-MAD ran with D3 dispersion. The slab is Al48Cu24, with its lowest 30 atoms held, in a cell of 1.41 nm² by 25 Å, with a dipole correction. Its k-mesh is 2×2 shifted for structures and 3×3 shifted for energies, which are extrapolated from a Gaussian smearing of 0.2 eV. Each energy had a search for lower electronic states. rev-vdW-DF2's also tested for a magnet, and the other methods have spin only where it found one. Each layer is the lowest that was found with every copy whole and touching the slab, and with no atom of the slab over about 1.8 Å from its site. It has to repeat with the cell, so an order that doesn't fit is missed. Copies may not come within bonding distance, of about 1.25 single bonds, except by metal, Si or B atoms, or as bare P. Nothing here tests a layer against breaking up, or against a compound of the film.", "known_errors": ["Against 9 binding energies of H, O and small molecules on Ru, Rh and Ir, derived from measurements, the mean absolute error was 0.33 eV (29% of the mean size) in rev-vdW-DF2, 0.49 (43%) in r²SCAN+rVV10, 0.33 (29%) in optB88-vdW and 0.29 (25%) in RPBE. In rev-vdW-DF2, all of them were too strong. RPBE's error is mostly that of NH₃ and two alkanes, which it binds too weakly or not at all. In rev-vdW-DF2, 7 differences between them of over 0.2 eV (0.61 on average) were 25% off, and 100% had the right sign. So rev-vdW-DF2 missed our pass mark (0.2 eV and 25%, with differences under 50% off and 85% right in sign). Trends between faces are barely tested. No measured case had a halogen, a precursor or a large ligand, or was on Mo or a compound.", "Against the 7 densest layers seen in vacuum on Ru and Rh, the mean absolute error was 0.10 of a layer (17% of the mean size) in rev-vdW-DF2, 0.14 (23%) in r²SCAN+rVV10, 0.10 (17%) in optB88-vdW and 0.08 (14%) in RPBE. Ours end where one more molecule binds by under 30 kT, partly at assumed temperatures, and Cl's and Br's were 56% and 31% too dense in rev-vdW-DF2, though slow sticking may limit the measured ones. Against 2 measured falls of binding with coverage on Ru, the mean absolute error was 0.18 eV (41% of the mean size) in rev-vdW-DF2, 0.15 (34%) in r²SCAN+rVV10, 0.18 (40%) in optB88-vdW and 0.07 (16%) in RPBE. So rev-vdW-DF2 met our pass mark (20% in the layers, and 0.2 eV and 50% in the falls). No measured case was of a large ligand, or on Mo or a compound.", "For 42 random fragments and faces, a search twice as long from another seed differed by 0.010 eV a copy on average over 216 counts (4% of their mean change with coverage), and 0.24 at worst, where no atom of the slab had moved by over 0.8 Å. Where one had, it was 0.037 eV a copy on average over 69 counts (11% of their mean change with coverage), and 0.23 at worst.", "In 54 random cases with no spin in the narrower cells, VASP's r²SCAN+rVV10 gave the changes in a copy's mean energy with coverage within 0.011 eV of this program's on average (2.4% of their mean size), and 0.05 eV at worst."], "search": "At each count the learned potential PET-MAD began 48 to 96 relaxations, of ordered and random arrangements and of changes to the lowest. Another learned potential also ranked the lowest, with short anneals. DFT relaxed up to 5 of each count, and a lower one may exist.", "reaction": "4 CH4(g) → CH3CH(CH2)CH3* + 3.5 H2(g)", "how_to_read": "A further copy's energy is the mean for those added since the row before. Structures have z from the clean slab's highest atom, and leave out H. Distances between copies leave out H.", "clean_face_in_rev-vdW-DF2": {"sides_Å": [[12.09, 0.0], [-3.02, 11.64]], "repeats_of_its_smallest_cell": 6, "work_function_eV": 4.6, "highest_atoms_Å": "Cu -0.02 5.92 -2.20; Cu 6.03 5.92 -2.20; Cu 3.01 2.04 -2.20; Cu 9.05 2.04 -2.20; Cu 9.05 9.81 -2.20; Cu 3.01 9.81 -2.20; Al 10.03 4.37 -1.84; Al 3.99 4.37 -1.84; Al 0.96 0.49 -1.84; Al 7.01 0.49 -1.84; Al 7.01 8.26 -1.84; Al 0.96 8.26 -1.84; Al 2.02 5.88 -0.70; Al 8.06 5.88 -0.70; Al 5.04 2.00 -0.70; Al 11.09 1.99 -0.70; Al -1.00 9.76 -0.70; Al 5.04 9.76 -0.70; Cu 0.02 4.31 -0.32; Cu 6.06 4.31 -0.31; Cu 3.04 0.43 -0.31; Cu 9.08 0.42 -0.32; Cu 9.08 8.19 -0.32; Cu 3.04 8.19 -0.32; Al 4.68 6.40 0.00; Al -1.36 6.40 0.00; Al 7.71 2.52 0.00; Al 1.66 2.52 0.00; Al 1.66 10.29 0.00; Al 7.71 10.28 0.00"}, "layers": [{"copies": 1, "per_nm²": 0.7, "each_further_copy_eV": {"rev-vdW-DF2": 2.02, "r²SCAN+rVV10": 2.2, "optB88-vdW": 1.95, "RPBE": 3.09, "range": "1.14 eV, 49% of their mean size (0.25 eV without RPBE)", "signs": "agree"}, "in_rev-vdW-DF2": {"copies_by_their_bonds": {"C to 1 Al": 1}, "bonds_to_the_slab_Å": {"C–Al": "2.01"}, "mean_bader_charge_e": -0.68, "work_function_eV": 4.45, "largest_move_of_a_slab_atom_Å": 0.13, "structure_Å": "C 2.38 10.08 1.82; C 1.35 10.22 2.95; C 2.05 10.43 4.30; C 0.43 9.00 3.01"}}, {"copies": 2, "per_nm²": 1.4, "each_further_copy_eV": {"rev-vdW-DF2": 1.99, "r²SCAN+rVV10": 2.18, "optB88-vdW": 1.89, "RPBE": 3.14, "range": "1.25 eV, 54% of their mean size (0.29 eV without RPBE)", "signs": "agree"}, "mean_of_all_copies_eV": {"rev-vdW-DF2": 2.01, "r²SCAN+rVV10": 2.19, "optB88-vdW": 1.92, "RPBE": 3.11}, "in_rev-vdW-DF2": {"copies_by_their_bonds": {"C to 1 Al": 2}, "bonds_to_the_slab_Å": {"C–Al": "2.01"}, "to_the_nearest_other_copy_Å": "4.26", "mean_bader_charge_e": -0.68, "work_function_eV": 4.33, "largest_move_of_a_slab_atom_Å": 0.13, "structure_Å": "C 2.36 2.25 1.82; C 1.32 2.34 2.95; C 2.00 2.47 4.31; C 0.38 1.13 2.92; C 8.41 2.32 1.83; C 7.38 2.57 2.95; C 8.09 2.75 4.30; C 6.37 1.43 3.03"}}, {"copies": 3, "per_nm²": 2.1, "each_further_copy_eV": {"rev-vdW-DF2": 1.95, "r²SCAN+rVV10": 2.1, "optB88-vdW": 1.84, "RPBE": 3.26, "range": "1.42 eV, 62% of their mean size (0.26 eV without RPBE)", "signs": "agree"}, "mean_of_all_copies_eV": {"rev-vdW-DF2": 1.99, "r²SCAN+rVV10": 2.16, "optB88-vdW": 1.9, "RPBE": 3.16}, "in_rev-vdW-DF2": {"copies_by_their_bonds": {"C to 1 Al": 3}, "bonds_to_the_slab_Å": {"C–Al": "2.01 to 2.02"}, "to_the_nearest_other_copy_Å": "4.03 to 4.24", "mean_bader_charge_e": -0.68, "work_function_eV": 4.2, "largest_move_of_a_slab_atom_Å": 0.14, "structure_Å": "C 8.38 9.97 1.84; C 7.32 9.88 2.95; C 6.54 8.57 2.87; C 7.98 10.03 4.33; C 2.38 10.21 1.84; C 1.40 10.64 2.95; C 2.15 10.91 4.26; C 0.30 9.60 3.15; C 8.32 1.86 1.74; C 9.25 2.90 2.40; C 10.22 2.24 3.38; C 8.44 4.01 3.08"}}, {"copies": 4, "per_nm²": 2.8, "each_further_copy_eV": {"rev-vdW-DF2": 1.94, "r²SCAN+rVV10": 2.09, "optB88-vdW": 1.82, "RPBE": 3.32, "range": "1.50 eV, 65% of their mean size (0.27 eV without RPBE)", "signs": "agree"}, "mean_of_all_copies_eV": {"rev-vdW-DF2": 1.98, "r²SCAN+rVV10": 2.14, "optB88-vdW": 1.88, "RPBE": 3.2}, "in_rev-vdW-DF2": {"copies_by_their_bonds": {"C to 1 Al": 4}, "bonds_to_the_slab_Å": {"C–Al": "2.02"}, "to_the_nearest_other_copy_Å": "4.03", "mean_bader_charge_e": -0.69, "work_function_eV": 4.08, "largest_move_of_a_slab_atom_Å": 0.15, "structure_Å": "C 8.40 10.03 1.84; C 7.36 9.95 2.97; C 6.60 8.63 2.92; C 8.04 10.14 4.33; C 2.26 1.83 1.74; C 3.17 2.87 2.43; C 4.14 2.20 3.41; C 2.34 3.95 3.12; C 2.30 9.99 1.86; C 1.23 9.83 2.95; C 1.85 10.00 4.35; C 0.53 8.48 2.83; C 8.31 1.87 1.75; C 9.20 2.95 2.41; C 10.22 2.32 3.37; C 8.35 4.00 3.12"}}, {"copies": 5, "per_nm²": 3.6, "each_further_copy_eV": {"rev-vdW-DF2": 1.97, "r²SCAN+rVV10": 2.16, "optB88-vdW": 1.8, "RPBE": 3.56, "range": "1.76 eV, 74% of their mean size (0.36 eV without RPBE)", "signs": "agree"}, "mean_of_all_copies_eV": {"rev-vdW-DF2": 1.98, "r²SCAN+rVV10": 2.14, "optB88-vdW": 1.86, "RPBE": 3.27}, "in_rev-vdW-DF2": {"copies_by_their_bonds": {"C to 1 Al": 5}, "bonds_to_the_slab_Å": {"C–Al": "2.02 to 2.03"}, "to_the_nearest_other_copy_Å": "3.82 to 4.02", "mean_bader_charge_e": -0.68, "work_function_eV": 4.01, "largest_move_of_a_slab_atom_Å": 0.17, "structure_Å": "C 8.48 10.11 1.80; C 7.55 10.39 2.99; C 8.37 10.52 4.28; C 6.48 9.30 3.13; C 1.99 1.77 1.86; C 3.03 2.53 2.69; C 3.22 1.84 4.05; C 2.67 4.00 2.89; C 2.18 10.09 1.94; C 1.59 8.95 2.78; C 2.35 8.80 4.10; C 0.10 9.16 3.04; C 11.27 5.57 1.72; C 10.14 5.10 2.66; C 10.69 4.21 3.78; C 9.36 6.28 3.24; C 8.12 1.80 1.80; C 6.99 1.86 2.85; C 7.31 0.98 4.06; C 6.73 3.30 3.29"}}, {"copies": 6, "per_nm²": 4.3, "each_further_copy_eV": {"rev-vdW-DF2": 2.07, "r²SCAN+rVV10": 2.27, "optB88-vdW": 1.86, "RPBE": 3.71, "range": "1.85 eV, 75% of their mean size (0.41 eV without RPBE)", "signs": "agree"}, "mean_of_all_copies_eV": {"rev-vdW-DF2": 1.99, "r²SCAN+rVV10": 2.16, "optB88-vdW": 1.86, "RPBE": 3.35}, "in_rev-vdW-DF2": {"copies_by_their_bonds": {"C to 1 Al": 6}, "bonds_to_the_slab_Å": {"C–Al": "2.02 to 2.03"}, "to_the_nearest_other_copy_Å": "3.49 to 3.94", "mean_bader_charge_e": -0.68, "work_function_eV": 3.96, "largest_move_of_a_slab_atom_Å": 0.19, "structure_Å": "C 2.26 2.10 1.87; C 1.49 2.74 3.03; C 2.21 2.47 4.36; C 0.05 2.24 3.10; C 2.29 9.96 1.86; C 1.39 10.42 3.02; C 2.08 10.20 4.38; C 0.05 9.70 3.02; C 8.34 9.95 1.87; C 7.43 10.32 3.05; C 8.20 10.23 4.38; C 6.18 9.44 3.11; C 8.42 2.17 1.80; C 7.55 2.54 3.01; C 8.30 2.31 4.33; C 6.24 1.75 3.02; C -0.80 6.03 1.89; C -1.68 6.55 3.04; C -0.99 6.32 4.39; C -3.06 5.90 3.04; C 5.29 5.79 1.81; C 4.33 5.42 2.95; C 5.09 5.25 4.27; C 3.21 6.44 3.15"}}, {"copies": 7, "per_nm²": 5.0, "mean_of_all_copies_eV": {"rev-vdW-DF2": 2.28, "r²SCAN+rVV10": 2.46, "optB88-vdW": 2.14, "RPBE": 3.81}, "in_rev-vdW-DF2": {"copies_by_their_bonds": {"C to 1 Al": 7}, "bonds_to_the_slab_Å": {"C–Al": "2.02 to 2.08"}, "to_the_nearest_other_copy_Å": "3.31 to 3.47", "mean_bader_charge_e": -0.67, "work_function_eV": 3.9, "largest_move_of_a_slab_atom_Å": 1.2, "structure_Å": "C 4.23 2.25 2.45; C 4.86 1.97 3.84; C 3.85 1.36 4.82; C 5.41 3.23 4.50; C 10.97 6.02 2.06; C 10.06 6.68 3.11; C 10.65 6.56 4.52; C 8.66 6.09 3.09; C 8.91 2.44 1.62; C 8.21 2.02 2.91; C 9.12 2.14 4.14; C 7.70 0.59 2.76; C 8.44 9.80 1.71; C 7.61 10.14 2.96; C 8.38 9.91 4.26; C 6.34 9.31 2.97; C 1.15 3.46 1.51; C 0.36 2.78 2.64; C 0.67 3.44 3.99; C 0.56 1.28 2.72; C 2.31 9.64 1.76; C 1.50 10.15 2.98; C 2.17 9.74 4.30; C 0.06 9.64 2.94; C 5.07 6.10 2.01; C 4.17 6.80 3.04; C 4.74 6.78 4.47; C 2.78 6.19 3.06"}}, {"copies": 8, "per_nm²": 5.7, "mean_of_all_copies_eV": {"rev-vdW-DF2": 2.64, "r²SCAN+rVV10": 2.83, "optB88-vdW": 2.5, "RPBE": 4.35}, "in_rev-vdW-DF2": {"copies_by_their_bonds": {"C to 1 Al": 8}, "bonds_to_the_slab_Å": {"C–Al": "2.01 to 2.09"}, "to_the_nearest_other_copy_Å": "3.06 to 3.36", "mean_bader_charge_e": -0.67, "work_function_eV": 3.9, "largest_move_of_a_slab_atom_Å": 1.08, "structure_Å": "C -1.72 2.22 1.47; C -0.69 2.77 2.45; C -1.02 2.47 3.92; C -0.49 4.26 2.25; C 8.34 10.42 1.85; C 7.40 10.65 3.05; C 8.04 10.42 4.43; C 6.09 9.88 3.00; C 2.83 2.48 1.95; C 2.25 2.40 3.38; C 3.20 2.75 4.54; C 1.66 1.03 3.71; C 7.84 5.13 1.52; C 8.64 5.91 2.57; C 8.69 5.25 3.95; C 8.14 7.32 2.75; C 2.78 9.75 1.58; C 2.71 10.31 3.01; C 2.89 9.26 4.10; C 1.45 11.10 3.24; C 7.43 1.25 1.80; C 7.48 2.05 3.11; C 7.79 1.27 4.39; C 6.15 2.75 3.28; C 0.09 7.49 2.18; C -0.61 7.38 3.56; C -0.98 8.75 4.14; C 0.16 6.61 4.65; C 4.92 6.76 1.84; C 4.46 5.80 2.94; C 4.98 6.15 4.34; C 2.94 5.77 2.97"}}, {"copies": 9, "per_nm²": 6.4, "mean_of_all_copies_eV": {"rev-vdW-DF2": 3.05, "r²SCAN+rVV10": 3.28, "optB88-vdW": 2.92, "RPBE": 4.84}, "in_rev-vdW-DF2": {"copies_by_their_bonds": {"C to 1 Al": 8, "C to 1 Al and 1 Cu; H to 1 Cu": 1}, "bonds_to_the_slab_Å": {"C–Al": "2.00 to 2.14", "C–Cu": "2.14", "H–Cu": "1.83"}, "to_the_nearest_other_copy_Å": "3.00 to 3.23", "mean_bader_charge_e": -0.69, "work_function_eV": 3.77, "largest_move_of_a_slab_atom_Å": 1.17, "structure_Å": "C 10.47 2.26 1.44; C 11.35 2.97 2.45; C 10.92 2.78 3.91; C 11.43 4.45 2.12; C 5.44 7.11 1.86; C 4.73 6.16 2.80; C 4.92 6.53 4.30; C 3.26 6.13 2.43; C 7.49 1.30 1.94; C 7.39 2.14 3.22; C 7.49 1.44 4.58; C 6.09 2.90 3.19; C 2.91 10.05 1.57; C 2.85 10.41 3.07; C 3.01 9.18 3.94; C 1.63 11.21 3.51; C 6.83 9.93 2.63; C 7.05 10.76 3.94; C 8.40 10.78 4.68; C 6.06 10.25 5.00; C 0.29 7.37 2.29; C -0.24 7.26 3.78; C -0.37 8.55 4.62; C 0.60 6.33 4.68; C 8.11 5.21 2.34; C 8.70 5.67 3.70; C 8.27 4.91 4.97; C 8.43 7.13 3.96; C 2.95 2.84 2.11; C 2.35 3.03 3.53; C 3.31 3.59 4.59; C 1.81 1.75 4.16; C -0.35 10.70 1.05; C -1.51 10.76 2.04; C -2.52 11.79 1.60; C -2.17 9.43 2.25"}}, {"copies": 10, "per_nm²": 7.1, "mean_of_all_copies_eV": {"rev-vdW-DF2": 4.06, "r²SCAN+rVV10": 4.25, "optB88-vdW": 3.98, "RPBE": 6.04}, "in_rev-vdW-DF2": {"copies_by_their_bonds": {"C to 1 Al": 6, "C to 1 Al and 1 Cu": 2, "C to 1 Cu": 2}, "bonds_to_the_slab_Å": {"C–Al": "2.03 to 2.21", "C–Cu": "2.07 to 2.21"}, "to_the_nearest_other_copy_Å": "2.82 to 2.93", "mean_bader_charge_e": -0.57, "work_function_eV": 3.7, "largest_move_of_a_slab_atom_Å": 0.49, "structure_Å": "C 3.75 7.61 1.48; C 2.42 7.46 2.25; C 2.37 6.98 3.71; C 1.29 6.79 1.50; C 3.22 0.67 2.22; C 2.72 0.92 3.68; C 3.71 0.96 4.90; C 1.58 0.08 4.22; C 9.26 0.67 2.22; C 8.76 0.92 3.68; C 9.75 0.96 4.90; C 7.62 0.08 4.21; C 8.17 3.57 2.03; C 7.09 3.37 3.10; C 7.40 3.40 4.63; C 6.27 2.16 2.66; C -1.14 4.80 1.64; C -1.49 5.17 3.13; C -0.72 6.19 3.96; C -1.69 4.03 4.13; C 4.90 4.80 1.64; C 4.55 5.17 3.13; C 5.32 6.19 3.96; C 4.35 4.03 4.13; C 2.12 3.57 2.04; C 1.04 3.37 3.10; C 1.36 3.40 4.64; C 0.23 2.16 2.66; C 8.45 10.44 2.00; C 7.69 10.18 3.35; C 8.54 9.73 4.57; C 6.37 9.40 3.25; C 9.79 7.61 1.48; C 8.46 7.46 2.25; C 8.41 6.98 3.72; C 7.33 6.79 1.50; C 2.41 10.44 2.00; C 1.65 10.18 3.35; C 2.50 9.73 4.57; C 0.32 9.40 3.24"}}], "denser_layers": "The search stopped once further copies bound over 3.5 eV more weakly than a lone one on PET-MAD. ", "lower_structures": ["In rev-vdW-DF2, with 9 in the cell, a start in which one of the slab's atoms left its site ended 0.14 eV a cell lower, so that layer is at best metastable.", "In rev-vdW-DF2, with 10 in the cell, a start in which one of the slab's atoms left its site ended 15.52 eV a cell lower, so that layer is at best metastable."], "whether_the_methods_agree_on_further_copies": {"margin_eV": 0.05, "on_each_member's_sign": {"agree": 6, "disagree": 0}, "on_each_pair's_order": {"agree": 1, "disagree": 8, "too_close_to_tell": 6}}, "doubts": ["Some of these results are doubtful; see the notes after them."], "notes_on_the_results": {"doubts": ["With 7, 8, 9 in the cell, atoms of the slab move by up to 1.2 Å, which the listed structures don't show. So those energies include a lifting of atoms or a rebuilding of the face, which wasn't searched for itself. They can lie several eV a cell above the lowest, so no further copy's energy is listed between such a row and the next."]}, "run_times": ["a search for a fragment's layers with the learned potential PET-MAD (202 atoms): 7,211 s on 16 vCPUs (AMD EPYC).", "anneals by molecular dynamics, and relaxations with a learned potential, and not DFT, 10 runs (85 to 202 atoms): 91 to 154 s each on one shared H100.", "relaxations with a learned potential, and not DFT, 10 runs (85 to 202 atoms): 1 to 12 s each on one shared H100.", "rev-vdW-DF2 relaxation of a slab in our DFT code, 42 runs (72 to 202 atoms): 38 to 925 s each on 16 vCPUs (AMD EPYC, Intel Xeon).", "rev-vdW-DF2 single point on a slab in our DFT code, with a search for lower electronic states, 11 runs (72 to 189 atoms): 18 to 1,091 s each on 16 vCPUs (AMD EPYC, Intel Xeon).", "r²SCAN+rVV10 single point on a slab in our DFT code, with a search for lower electronic states, 10 runs (72 to 189 atoms): 142 to 440 s each on 16 vCPUs (AMD EPYC, Intel Xeon).", "optB88-vdW single point on a slab in our DFT code, with a search for lower electronic states, 10 runs (72 to 189 atoms): 32 to 188 s each on 16 vCPUs (AMD EPYC, Intel Xeon).", "RPBE single point on a slab in our DFT code, with a search for lower electronic states, 10 runs (72 to 189 atoms): 27 to 131 s each on 16 vCPUs (AMD EPYC, Intel Xeon).", "rev-vdW-DF2 single point on a slab in our DFT code, with a search for lower electronic states (202 atoms): 264 s on 32 vCPUs (AMD EPYC).", "r²SCAN+rVV10 single point on a slab in our DFT code, with a search for lower electronic states (202 atoms): 100 s on 32 vCPUs (AMD EPYC).", "optB88-vdW single point on a slab in our DFT code, with a search for lower electronic states (202 atoms): 28 s on 32 vCPUs (AMD EPYC).", "RPBE single point on a slab in our DFT code, with a search for lower electronic states (202 atoms): 23 s on 32 vCPUs (AMD EPYC)."]}